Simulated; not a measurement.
{"material": "amorphous SiO₂/largely crystalline HfO₂ with an oxide layer of 75% Ta and 25% B", "family": "dipole layers between amorphous silica and largely crystalline hafnia", "design": {"dopant": "Ta", "codopant": "B", "share": 25}, "added_cations_1e14_per_cm2": {"B": 1.81, "Ta": 5.44}, "method": "Learned potentials made this structure. NEP89 quenched the two films, and PET-MAD relaxed them, and then, with every mass set to 25 u, melted the middle of the stack at 5000 K, held it at 3200 K for 4.5 ps, cooled it to 1400 K in 9 ps and then to 100 K, and relaxed it. r²SCAN at 500 eV (PAW, Γ point, dipole correction) then relaxed it for up to 12 steps, towards 0.12 eV/Å. Atoms tagged 0 stayed where the potentials put them, and those tagged 2 moved as one body. The undoped stacks' and crystalline oxides' values were calculated beforehand in the DFT code, with the same PAW files. A threshold shift is the vacuum step of a blank, which is the same stack with a layer of HfO₂, less this stack's.", "check_against_measurements": "This method missed its check: for six elements, differences between mean shifts were 0.32 V off, where 0.25 was allowed and predicting no change gives 0.44. That supports a large change's direction, and not its size. The other quantities are unchecked.", "limits": "There is no silicon channel, gate metal or fixed charge, and the layer was put at the interface by hand. The potentials have no explicit long-range electrostatics. PET-MAD's energies favour large dipoles more than r²SCAN's do, so it probably exaggerates differences between layers. The slab's free faces can set its gap. The melt's height is fixed by an assumed volume for each oxide, which the added thickness mostly repeats.", "note": "This is one small glass. Its step scatters from glass to glass by 0.6 to 1.2 V, depending on the layer, so only the mean of many is a prediction. A state's shares are as the DFT code divides it among the atoms, and another division would give other shares.", "zero_of_the_shifts": "The blank only adds HfO₂ to HfO₂, which should shift nothing, yet its vacuum step lies 0.26 ± 0.05 V from that of the stack with no layer, for an unknown cause. So the zero of these shifts is unsure by about that much, and those from the blank were mostly more negative than the measured ones. This layer's mean shift is negative from the blank and positive from the stack with no layer, so the calculation doesn't show which way it moves a threshold.", "threshold_shift_of_all_cells_V": {"mean": -0.189, "standard_error": 0.071, "cells": 127, "mean_from_the_stack_with_no_layer": 0.075}, "r2SCAN": {"vacuum_step_hafnia_less_silica_eV": -1.897, "slab_gap_eV": 3.159, "highest_filled_state_shares": {"O": 0.94, "Si": 0.0, "Hf": 0.05, "B": 0.0, "Ta": 0.01}, "lowest_empty_state_shares": {"O": 0.36, "Si": 0.0, "Hf": 0.12, "B": 0.0, "Ta": 0.51}, "threshold_shift_V": 0.236, "largest_force_left_eV_per_angstrom": 0.045, "dopants": {"B": {"effective_coordination_number": 2.81, "oxygen_bond_angstrom": 1.381, "share_of_its_oxygens_on_Si": 0.0, "share_of_its_oxygens_on_Hf": 0.67}, "Ta": {"effective_coordination_number": 4.73, "oxygen_bond_angstrom": 1.92, "share_of_its_oxygens_on_Si": 0.21, "share_of_its_oxygens_on_Hf": 0.64}}, "Si_O_Si_bridges": 43, "oxygens_on_one_Si": 10, "O_O_bonds": 0}, "structure_from_the_learned_potentials": {"cell_angstrom": [10.5, 10.5, 30.0], "elements": "O O O O O O Si O O O O Si O Si O O O O O O Si Si O O O Si O O Si Si O O Si O O O Si Si O O O Si O Si O Si O O O O O Si Si Si O O Si Si O Si O Si O Si O O O Si O O O Si O Hf Hf O O Hf O Hf Hf O O Hf O O Hf O O O O O Hf Hf Hf O O O O O O Hf O Hf O O O Hf O Hf O Hf Hf Hf O O Hf O O O O O O Hf O O O O O O O O Hf O O O Hf Hf O O Hf Hf O O B O O O O O Ta Ta Ta Ta O O O O O O O O O O O Ta O B Ta O", "tags": "01110010100100101010101110010100001011001011010001100111001001001101110112221122112222222111111122212222122211122111112121111222112112212122211111111111111111111111111111", "positions_angstrom": [[5.513, 0.102, 5.781], [9.686, 0.548, 9.994], [10.174, 6.348, 12.446], [6.112, 7.038, 10.637], [1.048, 9.253, 6.544], [4.401, 6.578, 8.669], [4.314, 3.862, 9.926], [0.268, 1.223, 5.74], [5.751, 1.116, 12.718], [9.171, 1.807, 7.726], [7.974, 6.078, 5.612], [2.829, 10.34, 14.8], [6.774, 4.021, 6.59], [9.333, 6.546, 8.353], [8.161, 0.534, 12.125], [2.059, 8.61, 8.858], [9.545, 8.865, 11.442], [5.366, 3.629, 8.672], [9.337, 6.687, 9.958], [2.837, 3.448, 9.231], [5.097, 7.7, 9.588], [8.251, 4.642, 6.39], [3.834, 5.213, 10.798], [7.918, 6.871, 12.291], [7.656, 4.032, 12.196], [6.03, 10.327, 8.795], [4.247, 4.987, 6.627], [6.359, 0.228, 10.29], [10.263, 1.562, 8.878], [2.487, 8.578, 10.421], [8.074, 7.434, 7.799], [4.642, 2.486, 6.372], [9.298, 1.867, 6.106], [9.106, 3.44, 5.668], [0.171, 0.567, 12.471], [2.879, 0.58, 6.28], [6.632, 0.086, 11.874], [2.438, 5.672, 11.534], [4.71, 0.629, 8.254], [7.489, 8.835, 5.685], [2.594, 0.734, 13.465], [4.408, 0.924, 6.664], [2.022, 7.204, 11.144], [1.739, 0.706, 12.109], [7.22, 0.104, 7.741], [6.371, 7.467, 12.185], [5.75, 8.758, 8.558], [9.016, 5.047, 7.779], [2.831, 7.26, 6.724], [1.978, 2.086, 11.302], [2.03, 9.917, 11.168], [1.318, 0.357, 6.66], [1.547, 7.996, 7.451], [1.582, 3.268, 10.257], [2.386, 5.409, 13.124], [1.294, 4.69, 10.935], [7.268, 7.373, 6.365], [4.265, 6.544, 7.047], [6.477, 9.07, 12.323], [5.257, 3.793, 7.059], [1.049, 0.831, 8.197], [1.937, 7.781, 15.674], [5.643, 7.14, 6.405], [7.098, 10.354, 6.129], [5.118, 3.081, 11.094], [4.096, 8.577, 10.497], [0.276, 7.023, 7.733], [9.532, 10.495, 11.5], [5.454, 7.001, 13.368], [0.198, 2.953, 9.517], [8.124, 0.929, 5.468], [9.322, 7.284, 11.455], [5.662, 7.023, 20.684], [0.422, 1.88, 24.102], [0.423, 7.135, 24.1], [5.675, 3.033, 24.523], [9.065, 2.587, 16.234], [4.662, 0.365, 16.864], [9.176, 8.284, 24.524], [9.173, 9.72, 22.996], [0.212, 0.498, 20.421], [9.283, 9.881, 20.981], [2.168, 8.282, 24.526], [7.422, 7.136, 24.105], [7.422, 0.63, 22.515], [3.922, 0.63, 22.513], [2.173, 4.469, 23.003], [5.673, 8.284, 24.532], [9.173, 5.842, 24.473], [5.277, 4.428, 20.801], [2.211, 9.994, 20.833], [0.604, 9.773, 18.872], [5.282, 7.889, 15.228], [4.675, 4.133, 15.632], [5.808, 3.242, 19.144], [5.459, 5.962, 16.062], [7.426, 3.357, 22.708], [3.923, 5.882, 22.518], [0.426, 5.873, 22.52], [3.874, 7.25, 18.886], [0.424, 3.347, 22.711], [3.922, 7.132, 24.104], [5.67, 0.592, 24.47], [2.172, 9.717, 22.995], [1.857, 7.301, 20.273], [0.422, 8.597, 22.702], [2.175, 5.84, 24.474], [5.674, 4.473, 22.999], [1.723, 9.138, 14.804], [4.082, 0.616, 20.365], [5.486, 9.69, 20.692], [5.672, 9.721, 23.001], [9.176, 4.471, 23.002], [5.482, 8.37, 19.045], [0.848, 6.659, 15.202], [9.237, 7.204, 20.168], [9.049, 3.41, 19.224], [6.208, 3.938, 17.115], [2.171, 3.029, 24.531], [3.656, 9.856, 18.737], [3.923, 3.355, 22.714], [2.741, 4.187, 15.643], [2.179, 4.702, 20.884], [3.955, 5.892, 20.385], [3.637, 4.211, 18.75], [9.172, 0.59, 24.468], [3.924, 8.604, 22.715], [0.422, 0.623, 22.517], [8.268, 5.348, 14.874], [7.343, 4.574, 19.437], [7.422, 5.883, 22.52], [8.898, 4.637, 17.413], [7.353, 6.068, 16.693], [9.173, 3.032, 24.528], [5.671, 5.842, 24.473], [4.378, 9.779, 14.858], [7.423, 1.886, 24.098], [0.262, 6.092, 20.472], [7.422, 8.604, 22.714], [2.171, 0.588, 24.467], [3.922, 1.882, 24.099], [7.528, 6.258, 20.401], [2.596, 2.091, 20.4], [5.012, 2.179, 15.954], [7.428, 1.486, 21.233], [5.321, 8.908, 17.123], [6.186, 1.823, 20.768], [4.735, 1.562, 18.629], [6.769, 0.482, 16.496], [0.322, 2.25, 19.216], [8.898, 5.048, 13.213], [7.146, 2.242, 16.341], [6.105, 3.001, 12.782], [2.106, 8.715, 18.988], [0.313, 4.158, 16.124], [7.254, 7.687, 15.676], [4.873, 4.025, 13.664], [7.021, 7.092, 18.5], [7.073, 2.752, 14.465], [0.502, 4.733, 18.992], [8.631, 1.902, 20.749], [7.54, 2.294, 18.392], [2.772, 0.62, 16.212], [10.431, 4.054, 13.592], [3.385, 7.194, 15.422], [1.329, 4.921, 14.681], [9.261, 4.658, 20.926], [9.586, 3.813, 16.518], [1.98, 3.498, 19.378], [1.726, 8.035, 17.276]]}, "structure_after_r2SCAN": {"cell_angstrom": [10.5, 10.5, 30.0], "elements": "O O O O O O Si O O O O Si O Si O O O O O O Si Si O O O Si O O Si Si O O Si O O O Si Si O O O Si O Si O Si O O O O O Si Si Si O O Si Si O Si O Si O Si O O O Si O O O Si O Hf Hf O O Hf O Hf Hf O O Hf O O Hf O O O O O Hf Hf Hf O O O O O O Hf O Hf O O O Hf O Hf O Hf Hf Hf O O Hf O O O O O O Hf O O O O O O O O Hf O O O Hf Hf O O Hf Hf O O B O O O O O Ta Ta Ta Ta O O O O O O O O O O O Ta O B Ta O", "tags": "01110010100100101010101110010100001011001011010001100111001001001101110112221122112222222111111122212222122211122111112121111222112112212122211111111111111111111111111111", "positions_angstrom": [[5.513, 0.102, 5.781], [9.677, 0.537, 9.979], [10.234, 6.368, 12.436], [6.125, 7.028, 10.63], [1.048, 9.253, 6.544], [4.401, 6.578, 8.669], [4.312, 3.848, 9.916], [0.268, 1.223, 5.74], [5.802, 1.113, 12.764], [9.171, 1.807, 7.726], [7.974, 6.078, 5.612], [2.823, 10.093, 14.774], [6.774, 4.021, 6.59], [9.333, 6.546, 8.353], [8.184, 0.527, 12.124], [2.059, 8.61, 8.858], [9.575, 8.866, 11.43], [5.366, 3.629, 8.672], [9.354, 6.679, 9.958], [2.837, 3.448, 9.231], [5.107, 7.696, 9.586], [8.251, 4.642, 6.39], [3.853, 5.177, 10.824], [7.957, 6.869, 12.273], [7.66, 4.005, 12.266], [6.03, 10.327, 8.795], [4.247, 4.987, 6.627], [6.356, 0.234, 10.295], [10.263, 1.562, 8.878], [2.5, 8.552, 10.413], [8.074, 7.434, 7.799], [4.642, 2.486, 6.372], [9.298, 1.867, 6.106], [9.106, 3.44, 5.668], [0.19, 0.578, 12.457], [2.879, 0.58, 6.28], [6.654, 0.086, 11.875], [2.45, 5.643, 11.558], [4.71, 0.629, 8.254], [7.489, 8.835, 5.685], [2.607, 0.55, 13.477], [4.408, 0.924, 6.664], [2.058, 7.174, 11.137], [1.765, 0.659, 12.112], [7.22, 0.104, 7.741], [6.416, 7.462, 12.17], [5.75, 8.758, 8.558], [9.016, 5.047, 7.779], [2.831, 7.26, 6.724], [2.046, 2.059, 11.34], [2.013, 9.888, 11.145], [1.318, 0.357, 6.66], [1.547, 7.996, 7.451], [1.611, 3.234, 10.288], [2.382, 5.391, 13.15], [1.315, 4.657, 10.955], [7.268, 7.373, 6.365], [4.265, 6.544, 7.047], [6.497, 9.064, 12.305], [5.257, 3.793, 7.059], [1.049, 0.831, 8.197], [1.994, 7.546, 15.706], [5.643, 7.14, 6.405], [7.098, 10.354, 6.129], [5.142, 3.014, 11.033], [4.107, 8.572, 10.498], [0.276, 7.023, 7.733], [9.554, 10.494, 11.488], [5.519, 6.964, 13.36], [0.214, 2.922, 9.566], [8.124, 0.929, 5.468], [9.358, 7.286, 11.453], [5.631, 6.778, 20.717], [0.396, 1.596, 24.112], [0.397, 6.851, 24.111], [5.649, 2.749, 24.534], [8.983, 2.27, 15.938], [4.603, 0.144, 16.87], [9.15, 8.0, 24.535], [9.148, 9.436, 23.007], [0.114, 0.231, 20.432], [9.226, 9.576, 20.995], [2.142, 7.998, 24.537], [7.396, 6.852, 24.116], [7.396, 0.346, 22.526], [3.896, 0.346, 22.524], [2.147, 4.185, 23.014], [5.647, 8.0, 24.543], [9.147, 5.558, 24.484], [5.337, 4.217, 20.82], [2.186, 9.72, 20.852], [0.548, 9.516, 18.911], [5.338, 7.697, 15.268], [4.804, 3.866, 15.499], [5.796, 2.99, 19.163], [5.615, 5.693, 15.931], [7.4, 3.073, 22.719], [3.897, 5.598, 22.529], [0.4, 5.589, 22.531], [3.863, 7.028, 18.928], [0.398, 3.063, 22.722], [3.896, 6.848, 24.115], [5.644, 0.308, 24.481], [2.146, 9.433, 23.006], [1.816, 7.021, 20.274], [0.397, 8.313, 22.712], [2.149, 5.556, 24.485], [5.648, 4.189, 23.01], [1.77, 8.844, 14.746], [4.031, 0.346, 20.375], [5.455, 9.446, 20.719], [5.646, 9.437, 23.011], [9.15, 4.187, 23.013], [5.491, 8.125, 19.068], [0.911, 6.386, 15.321], [9.171, 6.892, 20.21], [9.079, 3.144, 19.19], [6.111, 3.659, 17.215], [2.145, 2.745, 24.542], [3.617, 9.621, 18.752], [3.897, 3.071, 22.725], [2.846, 4.0, 15.586], [2.127, 4.438, 20.902], [3.934, 5.645, 20.389], [3.633, 4.012, 18.837], [9.146, 0.306, 24.479], [3.898, 8.32, 22.726], [0.396, 0.339, 22.527], [8.475, 5.318, 14.867], [7.38, 4.279, 19.392], [7.396, 5.599, 22.531], [8.912, 4.207, 17.302], [7.44, 5.864, 16.662], [9.147, 2.748, 24.539], [5.645, 5.558, 24.484], [4.384, 9.56, 14.857], [7.397, 1.602, 24.108], [0.222, 5.816, 20.487], [7.396, 8.32, 22.724], [2.145, 0.304, 24.478], [3.896, 1.598, 24.11], [7.462, 5.939, 20.407], [2.586, 1.854, 20.443], [4.905, 1.934, 16.005], [7.438, 1.194, 21.234], [5.347, 8.707, 17.17], [6.219, 1.565, 20.764], [4.715, 1.316, 18.665], [6.706, 0.281, 16.36], [0.329, 1.98, 19.205], [8.994, 5.023, 13.172], [7.104, 2.04, 16.377], [6.05, 3.014, 12.731], [2.072, 8.479, 19.025], [0.347, 3.749, 16.007], [7.309, 7.534, 15.779], [4.68, 3.947, 13.488], [6.984, 6.793, 18.522], [6.731, 3.002, 14.637], [0.476, 4.471, 18.983], [8.655, 1.588, 20.744], [7.575, 2.002, 18.338], [2.715, 0.318, 16.212], [10.49, 3.965, 13.469], [3.468, 6.986, 15.546], [1.399, 4.694, 14.679], [9.258, 4.344, 20.935], [9.592, 3.429, 16.344], [1.973, 3.244, 19.392], [1.742, 7.862, 17.29]]}, "run_times": ["melt and quench of 2 cells with the learned potential PET-MAD, 64 runs (170 atoms): 2,229 to 7,857 s each on 4 vCPUs (AMD EPYC, Intel Xeon).", "r²SCAN relaxation, 128 runs (170 atoms): 117 to 1,176 s each on 16 vCPUs (AMD EPYC, Intel Xeon).", "HSE06 single point, 4 runs (170 atoms): 427 to 1,407 s each on 16 vCPUs (AMD EPYC, Intel Xeon)."]}